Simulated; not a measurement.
{"formula": "Ag2InBSe4", "space_group": "I-4", "property": "band gap", "method": {"name": "HSE06, without phonons or spin–orbit coupling, but for the values that name the coupling", "program": "dft", "known_error": "In our tests on 80 compounds of Cu or Ag, HSE06 missed the measured gap by 0.35 eV on average, and was usually too narrow."}, "notes": ["HSE06's band edges were sought on its k-mesh, at points where the ground state's bands lie at or near their edges, and where its own levels pointed to a narrower gap. So a place that symmetry doesn't fix is usually taken from those bands, and is only rough.", "Coordinates of k are in the reciprocal axes of the conventional cell."], "structure": {"cell": {"a": 5.925, "c": 10.703}, "sites": [["Ag", "2a", 0, 0, 0], ["Ag", "2c", 0, 0.5, 0.25], ["In", "2b", 0, 0, 0.5], ["B", "2d", 0, 0.5, 0.75], ["Se", "8g", 0.2073, 0.2939, 0.8573]], "relaxed_in": "r²SCAN", "starting_structure": "a calculated one, made by putting other elements into a structure from the Materials Project or the Crystallography Open Database and relaxing it with the learned potential PET-OMat"}, "values": {"band_gap_eV": 1.51, "gap_type": "indirect", "valence_top_at": "near k = (0.55, 0, 0)", "conduction_bottom_at": "Γ", "least_direct_gap_eV": 1.63, "least_direct_gap_at": "Γ", "band_gap_with_spin_orbit_eV": 1.5}, "ground_state": {"method": "r²SCAN", "program": "dft", "energy_above_hull_meV_per_atom": 32, "band_gap_eV": 0.94, "magnetic_order": "none"}, "notes_on_the_results": {"notes": ["The gap with spin–orbit coupling is HSE06's, less the 0.01 eV that the coupling takes from the gap in r²SCAN on this structure."]}, "run_times": {"this_property": ["HSE06 single point with band energies (8 atoms, 75 k-points, bands at 1 k-point): 46 s on 16 vCPUs (AMD EPYC).", "r²SCAN+SOC single point with band energies (8 atoms, 75 k-points, with a search for the band edges): 2.1 min on 16 vCPUs (AMD EPYC).", "Together these used 46 vCPU-minutes.", "Of these, the runs added for a study of the band edges with spin–orbit coupling used 33 vCPU-minutes."]}}